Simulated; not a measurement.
{"formula": "Ac2AgOsO8", "space_group": "P-1", "property": "Mössbauer parameters", "of": {"nucleus": "189Os"}, "method": {"name": "r²SCAN", "program": "dft", "known_error": "These runs use's own PAW data, which differ from the ground state's."}, "notes": ["The parameters are for atoms at rest. Velocities are for the γ ray of 36.2 keV. The coupling is eQVzz, for the ground level's tabulated quadrupole moment Q of +860 mb (Stone, IAEA, INDC(NDS)-0833, 2021).", "The isomer shift is against a source of ¹⁸⁹Ir, from the density at the nucleus by a straight line that is fitted to the measured shifts of 5 sites. So few sites, none of them in an alloy, make the known error itself unsure, and three of them are complex ions, which we calculated in salts of our own choice. We haven't compared this nucleus's calculated couplings with measured ones.", "Spin–orbit coupling is left out, which can move the gradients at and beside Os. In our tests it moved some heavy elements' by next to nothing, and Bi's in Bi₂Se₃ by over half."], "caution": "The crystal's structure or ground state is in some doubt; see the notes after the results.", "values": {"sites": {"Os": {"isomer_shift_mm_per_s": -2.14, "quadrupole_coupling_mm_per_s": 17.69, "Vzz_1e21_V_per_m2": 24.8, "asymmetry": 0.4, "Vzz_axis": "towards a neighbouring O"}}}, "structure": {"cell": {"a": 4.364, "b": 5.472, "c": 7.236, "alpha": 84.15, "beta": 87.24, "gamma": 84.68}, "sites": [["Ag", "1a", 0, 0, 0], ["Ac", "2i", 0.3024, 0.4856, 0.7572], ["Os", "1b", 0, 0, 0.5], ["O", "2i", 0.2026, 0.018, 0.7282], ["O", "2i", 0.2147, 0.2459, 0.3758], ["O", "2i", 0.2213, 0.6601, 0.0603], ["O", "2i", 0.2891, 0.7552, 0.4392]], "relaxed_in": "r²SCAN", "starting_structure": "a calculated one from the Alexandria database"}, "ground_state": {"method": "r²SCAN", "program": "dft", "energy_above_hull_meV_per_atom": 18, "magnetic_order": "none"}, "notes_on_the_results": {"notes": ["By Löwdin's projections in the DFT code, Os's d orbitals hold 5.45 electrons, and dxy + dx²−y² − (dxz + dyz)/2 − dz² is −0.12, with z along the axis of Vzz. These counts move charge from anions to cations, so they compare only between sites with like neighbours, and to about 0.03 electron. A positive imbalance makes Vzz more positive, but uneven p orbitals, which aren't counted, often outweigh it.", "The remaining notes are on the crystal's structure and ground state.", "By the formula's charges, there are holes on its Ag or its anions, which r²SCAN may spread too far. So the real crystal may have moments or a gap, as most other salts with such holes do in our calculations."]}, "run_times": {"this_property": ["r²SCAN single point with electric field gradients (12 atoms, 1,152 k-points): 48 s on 16 vCPUs (Intel Xeon).", "r²SCAN single point with electric field gradients on a coarser k-mesh as a check (12 atoms, 528 k-points): 27 s on 4 vCPUs (AMD EPYC).", "r²SCAN single point (12 atoms, 528 k-points): 73 s on 16 vCPUs (Intel Xeon).", "Together these used 34 vCPU-minutes."]}}